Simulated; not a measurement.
{"formula": "RbTi2(PO4)3", "space_group": "R-3c", "property": "the elastic constants, and the bulk, shear and Young's moduli", "method": {"name": "small strains, starting from the crystal as relaxed in vdW-DF3-opt2", "program": "VASP 6.6.1", "run_in": "vdW-DF3-opt2", "as_run": ["VASP strained the relaxed crystal, in vdW-DF3-opt2."], "by_quantity": ["bulk modulus: vdW-DF3-opt2, Hill's mean"], "in_general": "The cell is strained slightly along each independent direction, its atoms are relaxed, and the elastic constants are read from the stresses, in the ground state's own method and magnetic order. The moduli are Hill's means for a dense polycrystal at 0 K. They say how a perfect crystal gives at first, and nothing of when it yields or breaks. Our DFT code, VASP or ABINIT gives the forces and stresses, and our own scripts fit the constants to them. Outside our DFT code they also relax the atoms, and they correct VASP's stress for its cutoff."}, "notes": ["VASP strained the relaxed crystal, in vdW-DF3-opt2."], "values": {"bulk_modulus_in_GPa": 118, "shear_modulus_in_GPa": 58, "Young's_modulus_in_GPa": 149}, "structure": {"cell": {"a": 8.349, "c": 23.744}, "sites": [["Rb", "6b", 0, 0, 0], ["Ti", "12c", 0, 0, 0.1509], ["P", "18e", 0.2786, 0, 0.25], ["O", "36f", 0.0319, 0.2009, 0.8979], ["O", "36f", 0.0676, 0.2127, 0.1993]], "relaxed_in": "vdW-DF3-opt2", "starting_structure": "a measured one from the Crystallography Open Database"}, "notes_on_the_results": {"notes": ["Elastic constants in GPa (atoms relaxed under strains of about 1%, x along a and y in the plane of a and b): C₁₁ = 164, C₁₂ = 66.8, C₁₃ = 103, C₃₃ = 226, C₄₄ = 80.9, C₁₄ = −12.0.", "A polycrystal, by Hill's mean: bulk modulus 118 GPa, shear modulus 57.6 GPa, Young's modulus 149 GPa, Poisson's ratio 0.29."]}, "run_times": {"this_calculation": ["The learned potential PET-OMat, finite-difference Hessian to precondition DFT's relaxation, 5 runs (36 atoms): 12 to 13 s each on 4 vCPUs (AMD EPYC), summing to 61 s.", "VASP, vdW-DF3-opt2 relaxation in a fixed cell for the elastic constants, 5 runs (36 atoms, 50 k-points): from 17 min (5 steps) to 29 min (3 steps) on 32 vCPUs, summing to 1.7 h.", "Together these used 56 vCPU-hours."]}}